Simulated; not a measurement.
{"formula": "CuGa3P2Se2", "space_group": "P-4m2", "property": "surface energy and band edges", "of": {"face": "(0 0 1)", "termination": "half a plane of Cu, with Se at 1.40 Å beneath it as cut"}, "method": {"name": "r²SCAN on a slab, with HSE06 for the band edges that are marked so", "program": "dft", "known_error": "In our tests on ten faces, ionisation energies were on average 0.4 eV off in HSE06 and 0.8 in r²SCAN, and up to 1.1 and 1.7 too low (MgO), and seven faces' affinities 0.3 and 0.4 eV off on average, and up to 0.9 and 1.2; the surface energy is untested."}, "notes": ["The cut leaves half of one plane on each side, and a face that ends in a whole plane can have very different values.", "The cut breaks 13.3 Cu–Se (2.39 Å) bonds per nm², for the two new faces together.", "The slab is bare and stoichiometric. A learned potential (PET-OMat) chose its cut and starting positions, from which r²SCAN relaxed it, with its middle held. A reconstruction may have been missed.", "The remaining notes are on the crystal's structure and ground state.", "r²SCAN puts Cu's and Ag's filled d levels too high, so such a compound's gap is typically 0.6 to 1.1 eV too narrow, and can close."], "caution": "Some of these results are doubtful; see the notes after them.", "values": {"surface_energy_J_per_m2": 0.37, "ionisation_energy_eV": 4.69, "electron_affinity_eV": 3.84, "ionisation_energy_hse06_eV": 5.2, "electron_affinity_hse06_eV": 3.62, "gap_at_face_eV": 0.85, "tensile_surface_stress_averaged_over_directions_N_per_m": -0.2, "outer_atoms_move_out_from_slab_middle_A": {"Cu": -1.13}}, "structure": {"cell": {"a": 3.884, "c": 11.143}, "sites": [["Cu", "1a", 0, 0, 0], ["Ga", "1d", 0, 0, 0.5], ["Ga", "2f", 0.5, 0.5, 0.2578], ["P", "2g", 0, 0.5, 0.3783], ["Se", "2g", 0, 0.5, 0.8745]], "relaxed_in": "r²SCAN", "starting_structure": "a calculated one, made by putting other elements into a structure from the Materials Project or the Crystallography Open Database and relaxing it with the learned potential PET-OMat", "slab": {"atoms": 32, "thickness_A": 22.3, "surface_cell": {"a": 5.49, "b": 5.49, "gamma": 90.0}}}, "ground_state": {"method": "r²SCAN", "program": "dft", "energy_above_hull_meV_per_atom": 8, "magnetic_order": "none"}, "notes_on_the_results": {"notes": ["Relaxing moves Cu atoms by up to 1.1 Å, so the values are of a face that has rearranged, and may no longer end as it was cut."]}, "run_times": {"this_property": ["The learned potential PET-OMat, first guess at the structure, which DFT may not use (8 atoms): 9 s on 4 vCPUs (Intel Xeon).", "The learned potential PET-OMat, screening and relaxations of candidate slabs, 2 runs (at most 128 atoms): 35 s (1 face) and 2.9 min (14 faces) on 16 vCPUs (Intel Xeon).", "r²SCAN relaxation in a fixed cell, 4 runs (cell with vacuum): from 12 s (16 atoms, 25 k-points, 4 steps) to 2.5 min (72 atoms, 10 k-points, 5 steps) on 16 vCPUs (AMD EPYC), summing to 4.1 min.", "r²SCAN single point, 4 runs: from 10 s (16 atoms, 9 k-points, cell with vacuum) to 25 s (8 atoms, 216 k-points) on 4 vCPUs (AMD EPYC), summing to 81 s.", "r²SCAN single point, 4 runs (cell with vacuum): from 19 s (32 atoms, 36 k-points) to 1.9 min (72 atoms, 12 k-points) on 16 vCPUs (AMD EPYC), summing to 3.5 min.", "r²SCAN single point with band energies, 2 runs (cell with vacuum): 27 s (32 atoms, 36 k-points, bands at 17 k-points) and 3.5 min (72 atoms, 12 k-points, bands at 18 k-points) on 16 vCPUs (AMD EPYC).", "r²SCAN single point with band energies, 2 runs (8 atoms, bands at 1 k-point): 10 s (147 k-points) and 12 s (128 k-points) on 4 vCPUs (AMD EPYC).", "HSE06 single point with band energies (8 atoms, 147 k-points, bands at 3 k-points): 45 s on 16 vCPUs (AMD EPYC).", "HSE06 single point (16 atoms, 9 k-points, cell with vacuum): 97 s on 16 vCPUs (AMD EPYC).", "HSE06 single point (48 atoms, 6 k-points, cell with vacuum): 36 min on 32 vCPUs (AMD EPYC).", "Together these used 24 vCPU-hours.", "These runs were for 2 cuts of its faces together."]}}